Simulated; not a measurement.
{"formula": "AgInSe2", "space_group": "Pna2_1", "property": "Seebeck coefficient against doping and temperature", "of": {"carriers": "electrons"}, "method": {"name": "Boltzmann equation at a constant relaxation time, on r²SCAN's bands with spin–orbit coupling and without rVV10", "program": "The DFT code and BoltzTraP2 26.3.1", "known_error": "In our tests on 18 doped crystals with gaps under 1 eV in r²SCAN, it missed 76 measured coefficients by 24 μV/K in the median, and nine in ten by under 100. Our checks add no k-points between the lines that a note describes, so a value can occasionally be off by several times what they show, above all where many bands cross near an edge, as in a supercell."}, "notes": ["The undoped values hang on the gap, and the coefficient above all on the assumption that electrons and holes have the same relaxation time. At 300 K they hold only for a perfect crystal, since a real one's defects can outnumber so few carriers.", "Each mass is that of one parabolic band with as many electrons and the same conductivity or Seebeck coefficient. Those are of the electrons alone, and count the undoped crystal's own among them.", "The values without an axis are for grains of all orientations side by side.", "While one sign of carrier conducts, the coefficient depends on how the relaxation time changes with energy, and not on its length. The second set of values has scattering in proportion to the density of states, which in doped crystals missed measurements by more, nearly always falling short, and sometimes had the wrong sign.", "The highest power factor is sought among the dopings of 10¹⁷ to 10²¹ per cm³ that give the coefficient the carriers' own sign, and leave the Fermi level within 0.5 eV of the gap.", "Doping only moves the Fermi level in the static crystal's bands, which is crude at 10²¹ per cm³. Phonon drag and polarons are left out, and whether the crystal can be so doped or so heated isn't calculated.", "The remaining notes are on the crystal's structure and ground state.", "r²SCAN+rVV10 puts Cu's and Ag's filled d levels too high, so such a compound's gap is typically 0.6 to 1.1 eV too narrow, and can close."], "caution": "Some of these results are doubtful; see the notes after them.", "structure": {"cell": {"a": 7.324, "b": 8.603, "c": 7.016}, "sites": [["Ag", "4a", 0.092, 0.1224, 0], ["In", "4a", 0.0772, 0.6256, 0.0053], ["Se", "4a", 0.072, 0.626, 0.6342], ["Se", "4a", 0.0867, 0.1253, 0.6249]], "relaxed_in": "r²SCAN+rVV10", "starting_structure": "a calculated one from the Open Quantum Materials Database"}, "values": {"net_doping_per_cm3": [1e+18, 1e+19, 1e+20, 1e+21], "seebeck_coefficient_microvolt_per_K": {"300 K": [-173, -57, null, null], "600 K": [-263, -110, null, null], "900 K": [-249, -155, null, null]}, "seebeck_coefficient_with_scattering_by_density_of_states_microvolt_per_K": {"300 K": [null, -19, null, null], "600 K": [-197, -50, null, null], "900 K": [-207, -82, null, null]}, "seebeck_coefficient_by_axis_microvolt_per_K": {"a": {"300 K": [-172, -56, null, null], "600 K": [-261, -109, null, null], "900 K": [-239, -153, null, null]}, "b": {"300 K": [null, -57, null, null], "600 K": [null, -111, null, null], "900 K": [-254, -156, null, null]}, "c": {"300 K": [-174, -57, null, null], "600 K": [-264, -111, null, null], "900 K": [-253, -157, null, null]}}, "conductivity_over_relaxation_time_1e18_per_ohm_m_s": {"300 K": [0.32, 2.4, null, null], "600 K": [0.28, 2.3, null, null], "900 K": [0.42, 2.1, null, null]}, "conductivity_over_relaxation_time_by_axis_1e18_per_ohm_m_s": {"a": {"300 K": [0.33, 2.4, null, null], "600 K": [0.28, 2.3, null, null], "900 K": [0.43, 2.1, null, null]}, "b": {"300 K": [null, 2.3, null, null], "600 K": [null, 2.1, null, null], "900 K": [0.4, 2.0, null, null]}, "c": {"300 K": [0.34, 2.6, null, null], "600 K": [0.3, 2.4, null, null], "900 K": [0.45, 2.3, null, null]}}, "undoped_seebeck_coefficient_microvolt_per_K": {"300 K": -664, "600 K": -348, "900 K": -239}, "undoped_seebeck_coefficient_with_scattering_by_density_of_states_microvolt_per_K": {"300 K": -793, "600 K": -379, "900 K": -240}, "undoped_seebeck_coefficient_by_axis_microvolt_per_K": {"a": {"300 K": -538, "600 K": -310, "900 K": -221}, "b": {"300 K": null, "600 K": null, "900 K": -250}, "c": {"300 K": -743, "600 K": -369, "900 K": -248}}, "undoped_conductivity_over_relaxation_time_1e18_per_ohm_m_s": {"300 K": null, "600 K": 0.034, "900 K": 0.3}, "undoped_conductivity_over_relaxation_time_by_axis_1e18_per_ohm_m_s": {"a": {"300 K": 0.00012, "600 K": 0.036, "900 K": 0.3}, "b": {"300 K": null, "600 K": null, "900 K": 0.28}, "c": {"300 K": 0.00011, "600 K": 0.036, "900 K": 0.31}}, "undoped_carriers_of_each_sign_per_cm3": {"300 K": 290000000000000.0, "600 K": 1.1e+17, "900 K": 1.1e+18}, "fermi_level_above_the_conduction_band_bottom_eV": {"300 K": [0.03, 0.18, null, null], "600 K": [-0.02, 0.16, null, null], "900 K": [-0.05, 0.13, null, null]}, "conductivity_mass_in_electron_masses": {"300 K": [0.087, 0.12, null, null], "600 K": [0.1, 0.12, null, null], "900 K": [0.12, 0.14, null, null]}, "seebeck_mass_in_electron_masses": {"300 K": [0.075, 0.09, null, null], "600 K": [0.083, 0.094, null, null], "900 K": [0.092, 0.1, null, null]}, "highest_power_factor_over_relaxation_time_1e10_W_per_m_K2_s": {"300 K": 1.0, "600 K": 2.8, "900 K": 5.2}, "doping_at_that_power_factor_per_cm3": {"300 K": 2e+18, "600 K": 7e+18, "900 K": 2e+19}, "seebeck_coefficient_at_that_power_factor_microvolt_per_K": {"300 K": -135, "600 K": -128, "900 K": -124}, "gap_of_these_bands_eV": 0.48}, "ground_state": {"method": "r²SCAN+rVV10", "program": "dft", "energy_above_hull_meV_per_atom": 0, "magnetic_order": "none"}, "notes_on_the_results": {"notes": ["The undoped crystal's own electrons and holes change the coefficient by 10 μV/K or more up to 10¹⁸ per cm³ at 900 K, and the second set's often at heavier doping and lower temperature too. Those values hang on the gap, and on giving electrons and holes the same relaxation time. r²SCAN usually makes a gap too narrow. HSE06 gives these bands a gap of 0.99 eV.", "The bands have a gap of 0.48 eV, against a gap of 0.53 eV without spin–orbit coupling.", "Within 0.3 eV of their bottom, the conduction bands have minima at Γ (one valley).", "The sums count the calculated bands' states within 1.2 eV of the band edges, with BoltzTraP2's limit on the Fermi function's argument (fd._FD_XMAX) set to 60. For the second set, our script finds the mean squared velocity at each energy in bins of 0.005 meV, on up to eight randomly shifted k-meshes.", "BoltzTraP2 interpolated the bands from 442 k-points that symmetry leaves distinct, and misses further points near the edges by about 1 meV. The crystal's lattice planes lie up to 8.6 Å apart, so each k-point near a band edge was put on a line of 12 across the zone, at right angles to those planes. As a check, the sums were repeated with lines of half as many, and with a Fourier series that is smoother from one line to the next, each time with other random shifts. That changes the given tables of Seebeck coefficients and conductivities by 5% or less, with a coefficient's size taken as at least 86 μV/K and at most 500. Any that it changes by over 5%, or doesn't give, is null, as is an axis's coefficient wherever its conductivity is. So is any mass or power factor that rests on one, or itself changes by over 10%, or whose best doping isn't settled.", "A Seebeck coefficient is also null where the Fermi level would lie over 0.5 eV beyond the gap, which wasn't calculated."]}, "run_times": {"this_property": ["r²SCAN single point, 2 runs (16 atoms): 23 s (24 k-points) and 68 s (96 k-points) on 4 vCPUs (AMD EPYC).", "r²SCAN single point with band energies (16 atoms, 54 k-points, bands at 90 k-points): 39 s on 16 vCPUs (AMD EPYC).", "r²SCAN single point with band energies (16 atoms, 54 k-points, bands at 4 k-points): 43 s on 4 vCPUs (AMD EPYC).", "r²SCAN+SOC single point with band energies, 4 runs (16 atoms, 48 k-points): from 27 s (bands at 25 k-points) to 2.3 min (bands at 30 k-points) on 16 vCPUs, summing to 6.6 min.", "r²SCAN+SOC single point with band energies, 3 runs (16 atoms, 48 k-points): from 2.9 min (bands at 112 k-points) to 7.4 min (bands at 113 k-points) on 16 vCPUs (Intel Xeon), summing to 14 min.", "BoltzTraP2, band interpolation and Boltzmann transport, 3 runs (16 atoms, 18 bands): from 18 s (442 irreducible k-points) to 25 s (335 irreducible k-points) on 4 vCPUs (AMD EPYC), summing to 67 s.", "BoltzTraP2, band interpolation and search for valleys (16 atoms, 18 bands, 110 irreducible k-points): 8 s on 4 vCPUs (AMD EPYC).", "Together these used 5.9 vCPU-hours."]}}